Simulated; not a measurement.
{"formula": "CoNi", "space_group": "P-6m2", "property": "plasma frequency and Fermi velocity", "method": {"name": "r²SCAN", "program": "The DFT code and BoltzTraP2 26.3.1", "known_error": "In our tests on 28 metals, its plasma frequencies missed the measured ones by 13% in the median and were mostly too high, most of all in the magnets Fe and FeSn, at 1.7 and 2.6 times the measured."}, "notes": ["BoltzTraP2 interpolated the bands from 630 irreducible k-points. The sums over the Fermi surface are at 300 K, without spin–orbit coupling. The plasma frequency is Drude's, unscreened. All electrons are taken to have one mean free path λ, which isn't calculated. Correlations that make electrons heavier are left out.", "These are the figures of the magnetic order that is given, and can change much with that order.", "The remaining notes are on the crystal's structure and ground state.", "r²SCAN puts the magnetic metals Cr, Fe and Co too low in energy beside many of their compounds, so one that has been made can seem unstable, most of all where that element is among its competing phases.", "r²SCAN can give a metal moments that are too large, or that the real one lacks, and can choose the wrong order."], "structure": {"cell": {"a": 2.462, "c": 4.032}, "sites": [["Co", "1a", 0, 0, 0], ["Ni", "1d", "1/3", "2/3", 0.5]], "relaxed_in": "r²SCAN", "starting_structure": "a calculated one from the Alexandria database"}, "values": {"plasma_frequency_eV": 7.17, "rms_fermi_velocity_1e5_m_per_s": 4.75, "resistivity_times_mean_free_path_1e-16_ohm_m2": 5.79, "lowest_plasma_frequency_eV": 6.81, "highest_plasma_frequency_eV": 7.35, "resistivity_times_mean_free_path_along_best_axis_1e-16_ohm_m2": 5.41, "resistivity_times_mean_free_path_along_worst_axis_1e-16_ohm_m2": 6.76, "spin_polarisation_of_current_percent": 47}, "ground_state": {"method": "r²SCAN", "program": "dft", "energy_above_hull_meV_per_atom": 31, "magnetic_order": "ferromagnetic"}, "notes_on_the_results": {"notes": ["The plasma frequency is 7.35 eV in the ab plane and 6.81 along c, with a root mean square of 7.17.", "The resistivity times λ is 5.41 × 10⁻¹⁶ Ω m² in the ab plane and 6.76 along c, with a harmonic mean of 5.79.", "The mean plasma frequency is 6.15 eV for the majority spin and 3.69 eV for the minority spin, which add in squares. In these sums the two spins have 0.13 and 0.79 states per eV and atom, with root-mean-square velocities of 10.7 and 2.64 × 10⁵ m/s. With one relaxation time, the current's spin polarisation is 47%, in favour of the majority spin.", "The remaining notes are on the crystal's structure and ground state.", "The crystal lies 31 meV per atom above another structure of this formula, one from our own calculations in space group Pmma."]}, "run_times": {"this_property": ["r²SCAN single point with band energies, 3 runs (2 atoms, 12,393 k-points, spin-polarised): from 25 s (bands at 630 k-points) to 33 s (bands at 320 k-points) on 4 vCPUs (AMD EPYC), summing to 84 s.", "BoltzTraP2, band interpolation and Boltzmann transport, 2 runs (2 atoms, 6 bands): 20 s (280 irreducible k-points) and 22 s (630 irreducible k-points) on 4 vCPUs (AMD EPYC).", "Together these used 8.4 vCPU-minutes."]}}